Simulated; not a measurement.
{"formula": "Sr4FeNbO8", "space_group": "Cmmm", "property": "refractive index and optical absorption", "method": {"name": "r²SCAN+U by independent particles, moved to HSE06's gap, without excitons, local fields, phonons or spin–orbit coupling", "program": "dft", "known_error": "We have no test on magnets, and in our tests on 54 other crystals with direct gaps over 1.2 eV, it missed the refractive index measured below the gap by 3% on average."}, "notes": ["In a magnet one shift for all transitions is crude, and those within an ion's own shell, which colour many such crystals, are missing.", "The onsets share the error of HSE06's gap. In our tests on 44 magnetic insulators of 3d metals, HSE06 missed the measured gap, mostly an edge of absorption, by 0.7 eV on average, and was usually too wide.", "The remaining notes are on the crystal's structure and ground state.", "In our tests on oxides, the gap in r²SCAN with a U missed measured ones by 0.5 eV on average, and was about as often too wide as too narrow.", "r²SCAN+U can choose the wrong magnetic order, or give one to a crystal that really has none."], "structure": {"cell": {"a": 5.593, "b": 12.662, "c": 5.589}, "sites": [["Sr", "4i", 0, 0.3525, 0], ["Sr", "4j", 0, 0.1448, 0.5], ["Fe", "2a", 0, 0, 0], ["Nb", "2c", 0.5, 0, 0.5], ["O", "4i", 0, 0.1617, 0], ["O", "4j", 0, 0.34, 0.5], ["O", "8o", 0.2521, 0, 0.2535]], "relaxed_in": "r²SCAN+U (U = 2.5 eV on Fe)", "starting_structure": "a guess, made by putting other elements into another crystal's structure, and relaxing or resizing it with learned potentials"}, "values": {"refractive_index_at_long_wavelengths": 2.02, "electronic_permittivity": 4.09, "refractive_index_at_589_nm": 2.08, "refractive_index_at_589_nm_by_polarisation": {"along a": 2.07, "along b": 2.1, "along c": 2.07}, "birefringence_at_long_wavelengths": 0.02, "birefringence_at_589_nm": 0.025, "abbe_number": 23, "onset_of_direct_absorption_at_1_per_μm_eV": 3.67, "onset_above_band_gap_eV": 0.6, "onset_of_direct_absorption_at_10_per_μm_eV": 4.41, "direct_absorption_at_589_nm_per_μm": 0, "efficiency_of_an_ideal_solar_cell_0.5_μm_thick_by_direct_absorption_percent": 0.6}, "ground_state": {"method": "r²SCAN+U", "program": "dft", "energy_above_hull_meV_per_atom": 0, "magnetic_order": "antiferromagnetic"}, "notes_on_the_results": {"notes": ["Every transition is moved up by 0.96 eV, which makes the least direct gap 3.12 eV, as in HSE06. The band gap in HSE06 is 3.07 eV, and without phonons nothing is absorbed between the two.", "The transition across r²SCAN+U's least direct gap is forbidden or nearly so: its Kane energy 2|p|²/m is under 0.01 eV. The first transition at that point whose mean Kane energy is 1 eV or more lies 1.75 eV higher.", "Direct absorption that is under 1 per μm, but can still matter in a thick piece, begins at the least direct gap of 3.12 eV.", "Some polarisation reaches 1 per μm at 3.64 eV, and at 4.29 eV all of them do, a spread of 0.65 eV. By axis, it is first reached at 3.67 eV along a, 3.64 eV along b and 4.29 eV along c. In between, the strongest absorption falls back to 0.33 per μm, at 3.88 eV.", "Up to 10 eV, the mean ε₂, smoothed, has peaks of 4.5 at 5.7 eV and 4.5 at 6.8 eV.", "Sunlight (AM1.5G) offers 1.5 mA/cm² above the band gap of 3.07 eV, of which a film 500 nm thick on a mirror, with no reflection at its front, absorbs 0.2. With only the radiative loss of a perfect absorber with that gap, a film's efficiency would be 0.6%."]}, "run_times": {"this_property": ["HSE06 single point with band energies (28 atoms, 24 k-points, bands at 3 k-points, spin-polarised): 2.2 min on 16 vCPUs (AMD EPYC).", "r²SCAN+U single point with independent-particle optics, 2 runs (28 atoms, 135 k-points, spin-polarised): 37 s (1 k-point for the optics, 100 empty bands) and 28 min (145 empty bands) on 16 vCPUs (AMD EPYC).", "Together these used 8.3 vCPU-hours."]}}